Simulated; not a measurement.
{"formula": "Cd3ZnO4", "space_group": "Pmn2_1", "property": "quasiparticle band gap", "method": {"name": "G₀W₀ from HSE06 with the DFT code's correction for the incomplete basis and the self-energy's off-diagonal terms, without phonons or spin–orbit coupling, but for the values that name the coupling", "program": "The DFT code, with the basis correction and the off-diagonal terms from", "known_error": "In our tests on 8 compounds of Zn, G₀W₀ from HSE06 with the basis correction and the self-energy's diagonal alone missed 4 measured band gaps by 0.7 eV on average (by 21% in the median) and by 1.1 at worst, and was always too wide. It lay from 0.38 eV above to 1.57 eV above the 4 measured optical gaps, which excitons can lower, and differed from them by 25% in the median. Spin–orbit coupling was left out of those tests. This record also has the off-diagonal terms, which usually narrow the gaps of Zn's oxides. With them, we have no test against measurement on like compounds."}, "notes": ["For the gap with spin–orbit coupling, each band edge is moved as the coupling moves it in r²SCAN."], "values": {"band_gap_eV": 2.08, "gap_type": "direct", "valence_top_at": "Γ", "conduction_bottom_at": "Γ", "least_direct_gap_eV": 2.08, "numerical_error_eV": 0.29, "quasiparticle_weight_at_valence_top": 0.76, "quasiparticle_weight_at_conduction_bottom": 0.83, "gap_between_the_same_states_in_HSE06_eV": 1.3, "gap_between_the_same_states_with_bare_exchange_eV": 8.7, "band_gap_with_spin_orbit_eV": 2.06, "least_direct_gap_with_spin_orbit_eV": 2.06}, "measured": ["Measured on ZnCd3O4 (alloy, Fm-3m): optical gap 2.8 eV."], "structure": {"cell": {"a": 7.052, "b": 6.117, "c": 5.57}, "sites": [["Cd", "2a", 0, 0.1581, 0], ["Cd", "4b", 0.2477, 0.3307, 0.498], ["Zn", "2a", 0, 0.8292, 0.4963], ["O", "2a", 0, 0.1361, 0.6028], ["O", "2a", 0, 0.8259, 0.1433], ["O", "4b", 0.233, 0.6771, 0.6003]], "relaxed_in": "r²SCAN", "starting_structure": "a calculated one from the Alexandria database"}, "ground_state": {"method": "r²SCAN", "program": "dft", "energy_above_hull_meV_per_atom": 62, "band_gap_eV": 0.27, "magnetic_order": "none"}, "notes_on_the_results": {"notes": ["On 64 k-points, with the screening and the empty bands cut off at 100 eV, G₀W₀'s gap is an unconverged 1.35 eV between the two states that form the edges with the basis correction, but before the bands mix. Extrapolating the mesh, from 32 and 64 points, changes that by +0.02 eV. The DFT code's own correction for the incomplete basis, taken from two further runs on that finer mesh, one without it and one with it and with the program's own choice of bands and screening cutoff, changes it by +0.72 eV. The self-energy's off-diagonal terms, which let the bands mix, are from one more run on that mesh, and change the gap by −0.01 eV. The numerical error is about ±0.29 eV, mostly from the basis. The basis's share of that error isn't measured for this crystal, but is taken as 40% of the correction, and at least 0.25 eV. That of the mixing isn't estimated, and is left out.", "Where HSE06 mixes Zn's filled 3d levels into the valence top, the off-diagonal terms can undo part of that and raise the top, though no second code has checked by how much.", "The weights Z, the gaps between the same states and any remark on the bands' order are for the states before they mix.", "The compact d levels of Cd and Zn converge very slowly with the basis in GW, so where they form a band edge, the gap rests on the DFT code's correction for that basis, and may be off by a few tenths of an eV. Its accuracy isn't established for Cd and Zn, where the error may be larger.", "With the coupling, r²SCAN's least direct gap is 0.25 eV. Its bands are taken not to be inverted, since the states on the gap's two sides don't exchange their weights on the elements.", "The quasiparticle equation is linearised, but for the off-diagonal terms' effect, which is the difference between its roots with and without them. The weights Z are from the runs without the basis correction.", "The DFT code gives the quasiparticle levels and their correction for the basis, and our own scripts extrapolate them in k-points and interpolate them onto a denser mesh of k-points."]}, "run_times": {"this_property": ["G₀W₀@HSE06 quasiparticle energies with their ground state (16 atoms, 32 k-points, 642 bands, 100 eV screening cutoff): 97 s on 16 vCPUs (AMD EPYC).", "G₀W₀@HSE06 quasiparticle energies with their ground state (16 atoms, 64 k-points, 642 bands, 100 eV screening cutoff): 1.8 min on 60 vCPUs (Intel Xeon).", "r²SCAN single point with band energies, 2 runs (16 atoms): 24 s (72 k-points, bands at 9 k-points) and 26 s (96 k-points, bands at 16 k-points) on 4 vCPUs (AMD EPYC).", "G₀W₀@HSE06 quasiparticle energies without the basis correction, with their ground state (16 atoms, 64 k-points, 642 bands, 100 eV screening cutoff): 26 min on 4 vCPUs (Intel Xeon).", "G₀W₀@HSE06 quasiparticle energies with the basis correction, with their ground state (16 atoms, 64 k-points, 428 bands, 100 eV screening cutoff): 21 min on 4 vCPUs (Intel Xeon).", "G₀W₀@HSE06 quasiparticle energies with the basis correction and off-diagonal terms, with their ground state (16 atoms, 64 k-points, 428 bands, 100 eV screening cutoff): 15 min on 4 vCPUs (Intel Xeon).", "r²SCAN+SOC single point with band energies, 2 runs (16 atoms, 72 k-points): 20 s (bands at 9 k-points) and 25 s (with a search for the band edges over many further k-points) on 16 vCPUs (AMD EPYC).", "Together these used 6.6 vCPU-hours."]}}